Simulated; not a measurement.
{"reaction": "Ir(MeCp)(CO)2 + NH3 → Ir(NH2)(CO)2 + MeCpH", "what": "Exchange of MeCp in dicarbonyl(methylcyclopentadienyl)iridium with NH3, in the gas", "ligands": {"MeCp": "methylcyclopentadienyl", "CO": "carbonyl", "NH2": "amido"}, "about": "Each species is calculated as one uncharged molecule in vacuum, in its lowest form found, whatever its form in a real solid, liquid or vapour. Molecules are chosen to fill series, and some have never been made.", "series": ["Exchange of MeCp in M(MeCp)(CO)2 with NH3, in the gas", "Exchange of X in Ir(CO)2X with NH3, in the gas"], "method": {"program": "The DFT code, in Gaussian basis sets, with all electrons and scalar relativity (X2C).", "structures": "Shapes, conformers and spins were searched with the learned potential OrbMol-v2. The lowest few of each spin were then relaxed in PBE0-D3(BJ), which also gave the harmonic vibrations. That used x2c-TZVPPall on C and H, and the energies' basis on other atoms.", "energies": "Single points on those structures, each with a search for lower electronic states, in x2c-TZVPPall (quadruple zeta from K on) with added diffuse functions, and with no counterpoise correction. Open shells are unrestricted, and so is a singlet where that lowers it. Each species has the spin that is lowest in ωB97M-V, which is the main method. ωB97M(2) is a double hybrid. Its second-order term can fail badly for a partly filled d shell, above all in the first row.", "CCSD(T)": "On restricted Hartree–Fock orbitals, in x2c-TZVPPall, plus MP2's change on going to x2c-QZVPPall with added diffuse functions. Hf to Hg instead have cc-pwCVTZ-PP and cc-pwCVQZ-PP, with core potentials. The valence is correlated, with any shells just under it, and the rest is frozen. It isn't extrapolated to a complete basis.", "thermal_terms": "An ideal gas at 1 bar, of rigid rotors with PBE0-D3(BJ)'s unscaled harmonic vibrations. The entropy of modes under about 100 cm⁻¹ is damped by Grimme's formula. Only one conformer counts, so entropies and free energies of floppy molecules are rough. All the methods share these terms, and the spin–orbit shift.", "charges_and_bond_orders": "Intrinsic charges and spin populations come from the DFT code's own form of intrinsic atomic orbitals, and bond orders are Wiberg–Mayer indices in similar orbitals.", "spin_orbit_coupling": "Its shift is that of self-consistent two-component PBE0, in a triple-zeta basis with spin–orbit core potentials on heavy atoms. A light degenerate radical has its first-order lowering instead, and a free F, Cl or Br atom has its hydride's shift plus that lowering (an atom's from the DFT code's built-in PBE atom)."}, "check_against_measurements": "This reaction counts as unchecked, as the check had too few cases like it. On 30 measured exchange enthalpies (nearly all the mean, per ligand, of replacing all of a centre's halides, methyls or hydrides with HF or water), ωB97M-V is off by a mean of 5 kJ/mol (11%), and passes the marks that were set beforehand.", "check_of_the_search": "Of 139 random reactions that were searched again, with 2.5 times the effort and other random starts, 0 of 263 species and 2 of 32 saddles came out over 4 kJ/mol lower. The largest fall in a barrier was 41 kJ/mol (13%). The reaction enthalpies moved by a mean of 0.1 kJ/mol (0.04%). That leaves out 1 whose repeat hadn't ended.", "products_less_reactants": {"enthalpy_at_298_K_kJ_per_mol": {"ωB97M-V": 165.2, "PBE0-D3(BJ)": 153.6, "r²SCAN-D4": 139.1, "ωB97M(2)": 179.9, "CCSD(T)": 156.7}, "agreement": "The 5 values agree on its sign. They span 41 kJ/mol, or 25% of ωB97M-V's.", "its_parts_kJ_per_mol": {"ωB97M-V electronic energy": 168.2, "spin–orbit shift": 0.0, "PBE0-D3(BJ) zero-point energy": 0.3, "heating to 298 K": -3.3}, "PBE0-D3(BJ)_entropy_at_298_K_J_per_mol_K": 28, "ωB97M-V_Gibbs_energy_at_1_bar_kJ_per_mol": {"298 K": 157, "500 K": 150, "700 K": 143}, "D3(BJ)_dispersion's_part_of_PBE0's_value_kJ_per_mol": 11.3}, "barrier": {"path": "One step, in the reactant's spin, in which one molecule of the co-reactant binds to the centre, and passes a hydrogen to the leaving ligand's donor atom. No other mechanism was searched, and one may be faster. Any complex of the two reactants isn't calculated here. Where a Lewis acid meets a base such as NH3 or H2O, the barrier from their complex can be higher by 100 kJ/mol or more.", "search": "It's the lowest found in 16 tries with the learned potential OrbMol-v2, refined in PBE0-D3(BJ). It was followed downhill to both sides in PBE0-D3(BJ) too.", "check_against_measurements": "This kind of step is unchecked, as the check had no such case. A check on 9 measured activation energies (of β-hydride elimination from alkyls of B, Al and Ga, and of the decay of SiH4, Si2H6 and GeH4) missed its marks, as only 5 gave a saddle in PBE0. With ωB97M-V added for such saddles, 9 of the same cases give one, and ωB97M-V is off by a mean of 10 kJ/mol (6.3%), and most on Si2H6, whose saddle lies under its products. Its changes between like molecules are 83% off, and too few are clear for a verdict.", "notes": ["In enthalpy the saddle lies below the separate products, so parting those takes more than this barrier."], "from_the_separate_reactants_to_the_saddle_without_tunnelling": {"enthalpy_at_298_K_kJ_per_mol": {"ωB97M-V": 126.3, "PBE0-D3(BJ)": 104.4, "r²SCAN-D4": 88.6, "ωB97M(2)": 126.9, "CCSD(T)": 117.1}, "agreement": "The 5 values agree on its sign. They span 38 kJ/mol, or 30% of ωB97M-V's.", "its_parts_kJ_per_mol": {"ωB97M-V electronic energy": 133.8, "spin–orbit shift": -0.4, "PBE0-D3(BJ) zero-point energy": -2.7, "heating to 298 K": -4.5}, "PBE0-D3(BJ)_entropy_at_298_K_J_per_mol_K": -157, "ωB97M-V_Gibbs_energy_at_1_bar_kJ_per_mol": {"298 K": 173, "500 K": 206, "700 K": 239}, "D3(BJ)_dispersion's_part_of_PBE0's_value_kJ_per_mol": -11.1}, "saddle_in_PBE0-D3(BJ)": {"imaginary_wavenumber_cm⁻¹": 565, "breaking": [{"bond": "N–H", "length_Å": 1.532, "order": 0.27}, {"bond": "Ir–C", "length_Å": 3.174, "order": 0.0}], "forming": [{"bond": "C–H", "length_Å": 1.223, "order": 0.58}, {"bond": "Ir–N", "length_Å": 2.061, "order": 0.48}], "moving_hydrogen's_intrinsic_charge_e": 0.24, "centre's_intrinsic_charge_e": 0.5, "atoms_Å": "Ir 0.000 0.000 0.000; C 2.360 -1.016 1.863; C 1.634 -0.665 3.085; C 2.240 0.077 4.219; C 0.322 -0.989 2.924; C 0.157 -1.684 1.668; C 1.393 -1.725 1.024; H 3.390 -1.360 1.904; H 1.516 0.246 5.016; H 3.091 -0.467 4.637; H 2.616 1.050 3.889; H -0.478 -0.768 3.616; H -0.686 -2.320 1.443; H 1.645 -2.352 0.181; C -1.552 -0.948 -0.346; O -2.507 -1.526 -0.597; C -0.599 1.406 -1.014; O -0.979 2.284 -1.638; N 1.757 1.037 0.296; H 2.375 0.081 1.322; H 2.407 0.866 -0.466; H 1.666 2.044 0.367"}}, "rates": {"method": "Transition-state theory for this one path, with no tunnelling or recrossing, for a free precursor molecule in 100 Pa of the co-reactant. It's capped where the step or its reverse would outrun the collisions of hard spheres 5 Å across. Where the two bind by over about 90 kJ/mol, most of the precursor can be held as their complex, and reacts more slowly than this. It's the forward rate alone, in the high-pressure limit, so a small molecule at a reactor's pressure can be far slower, and a surface far faster. The rates aren't checked against measurements, and an error of 10 kJ/mol changes one 8-fold at 300 °C. The methods share their entropies, whose error can be tenfold too, and isn't in the spread.", "200 °C": {"log10_of_the_rate_per_s": {"ωB97M-V": -12.3, "PBE0-D3(BJ)": -9.9, "r²SCAN-D4": -8.1, "ωB97M(2)": -12.3, "CCSD(T)": -11.3}, "spread_across_methods_in_powers_of_ten": 4.2, "in_ωB97M-V": {"set_by": "the saddle", "ΔH_kJ_per_mol": 126, "log10_of_the_prefactor_of_exp(−ΔH/RT)_per_s": 1.7}}, "300 °C": {"log10_of_the_rate_per_s": {"ωB97M-V": -9.8, "PBE0-D3(BJ)": -7.8, "r²SCAN-D4": -6.4, "ωB97M(2)": -9.9, "CCSD(T)": -9.0}, "spread_across_methods_in_powers_of_ten": 3.5, "in_ωB97M-V": {"set_by": "the saddle", "ΔH_kJ_per_mol": 127, "log10_of_the_prefactor_of_exp(−ΔH/RT)_per_s": 1.8}}, "400 °C": {"log10_of_the_rate_per_s": {"ωB97M-V": -8.1, "PBE0-D3(BJ)": -6.4, "r²SCAN-D4": -5.1, "ωB97M(2)": -8.1, "CCSD(T)": -7.3}, "spread_across_methods_in_powers_of_ten": 3.0, "in_ωB97M-V": {"set_by": "the saddle", "ΔH_kJ_per_mol": 128, "log10_of_the_prefactor_of_exp(−ΔH/RT)_per_s": 1.8}}}, "species": [{"species": "Ir(MeCp)(CO)2", "name": "dicarbonyl(methylcyclopentadienyl)iridium", "formula": "C8H7IrO2", "spin": "singlet", "spins_tried": ["singlet", "triplet"], "starts_relaxed": {"by the learned potential": 30, "by DFT, until clearly higher": 5}, "in_PBE0-D3(BJ)": {"bonds_to_the_centre": [{"ligand": "MeCp", "count": 1, "binds": "by 5 of its 5 possible donor atoms", "distances_Å": {"Ir–C": [2.24, 2.258, 2.277, 2.277, 2.279]}, "sum_of_those_bonds'_orders": 1.05, "ligand's_intrinsic_charge_e": -0.35}, {"ligand": "CO", "count": 2, "distances_Å": {"Ir–C": 1.841}, "bond_order": 1.13, "relaxed_force_constant_N_per_m": 443, "ligand's_intrinsic_charge_e": -0.14}], "angles_degrees": {"C–Ir–C": [88], "C–Ir–MeCp": [136, 137]}, "centre's_charge_e": {"intrinsic": 0.62, "Bader": 0.54}, "dipole_moment_D": 4.17, "highest_filled_level_eV": -5.98, "orbital_gap_eV": 5.23, "zero_point_energy_kJ_per_mol": 340.5, "entropy_at_298_K_J_per_mol_K": 443, "strongest_harmonic_infrared_bands_[cm⁻¹,km/mol]": [[578, 31], [623, 30], [834, 49], [2069, 963], [2133, 946]], "atoms_Å": "Ir 0.000 0.000 0.000; C 0.883 -1.896 0.906; C 1.721 -0.777 1.238; C 3.168 -0.644 0.904; C 0.962 0.103 2.062; C -0.350 -0.432 2.169; C -0.388 -1.687 1.479; H 1.181 -2.743 0.309; H 3.776 -1.136 1.667; H 3.397 -1.107 -0.055; H 3.466 0.403 0.858; H 1.316 1.021 2.500; H -1.169 0.009 2.715; H -1.241 -2.341 1.397; C 0.779 0.472 -1.600; O 1.281 0.762 -2.590; C -1.544 0.817 -0.586; O -2.508 1.327 -0.940"}}, {"species": "NH3", "name": "ammonia", "formula": "H3N", "smiles": "N", "spin": "singlet"}, {"species": "Ir(NH2)(CO)2", "name": "amidodicarbonyliridium", "formula": "C2H2IrNO2", "spin": "singlet", "spins_tried": ["singlet", "triplet"], "starts_relaxed": {"by the learned potential": 30, "by DFT, until clearly higher": 12}, "in_PBE0-D3(BJ)": {"bonds_to_the_centre": [{"ligand": "NH2", "count": 1, "distances_Å": {"Ir–N": 1.896}, "bond_order": 0.81, "relaxed_force_constant_N_per_m": 430, "ligand's_intrinsic_charge_e": -0.35}, {"ligand": "CO", "count": 2, "distances_Å": {"Ir–C": 1.829}, "bond_order": 1.16, "relaxed_force_constant_N_per_m": 404, "ligand's_intrinsic_charge_e": -0.06}], "angles_degrees": {"C–Ir–C": [84], "C–Ir–N": [138]}, "centre's_charge_e": {"intrinsic": 0.47, "Bader": 0.66}, "dipole_moment_D": 2.55, "highest_filled_level_eV": -7.12, "orbital_gap_eV": 5.21, "zero_point_energy_kJ_per_mol": 114.7, "entropy_at_298_K_J_per_mol_K": 351, "strongest_harmonic_infrared_bands_[cm⁻¹,km/mol]": [[658, 82], [715, 78], [2090, 1157], [2158, 581], [3554, 42]], "atoms_Å": "Ir 0.000 0.000 0.000; N -1.667 0.369 0.824; H -2.567 0.290 0.371; H -1.784 0.672 1.781; C 1.274 0.904 -0.951; O 2.026 1.534 -1.539; C 1.114 -1.432 -0.229; O 1.758 -2.372 -0.331"}}, {"species": "MeCpH", "name": "1-methylcyclopentadiene", "formula": "C6H8", "smiles": "CC1=CC=CC1", "spin": "singlet"}], "run_times": ["search over shapes, conformers and spins, with the learned potential OrbMol-v2, 4 runs (4 to 18 atoms): 11 to 120 s each on 4 vCPUs (AMD EPYC).", "PBE0-D3(BJ) relaxations and vibrations, in the DFT code (18 atoms): 1,108 s on 8 vCPUs (AMD EPYC).", "single points in four functionals, with PBE0's charges and bond orders, in the DFT code (18 atoms): 174 s on 8 vCPUs (AMD EPYC).", "PBE0-D3(BJ) relaxations and vibrations, in the DFT code, 3 runs (4 to 14 atoms): 7 to 2,965 s each on 4 vCPUs (AMD EPYC).", "single points in four functionals, with PBE0's charges and bond orders, in the DFT code, 3 runs (4 to 14 atoms): 15 to 130 s each on 4 vCPUs (AMD EPYC).", "PBE0 single points without and with spin–orbit coupling, in the DFT code, 2 runs (18 to 22 atoms): 15 to 19 s each on 8 vCPUs (AMD EPYC).", "CCSD(T) in a triple-zeta basis, and MP2 in a quadruple-zeta one, in the DFT code, 2 runs (18 to 22 atoms): 27 to 42 s each on one H200.", "PBE0 single points without and with spin–orbit coupling, in the DFT code, 3 runs (4 to 14 atoms): 3 to 9 s each on 4 vCPUs (AMD EPYC).", "CCSD(T) in a triple-zeta basis, and MP2 in a quadruple-zeta one, in the DFT code (4 atoms): 3 s on 4 vCPUs (AMD EPYC).", "CCSD(T) in a triple-zeta basis, and MP2 in a quadruple-zeta one, in the DFT code, 2 runs (8 to 14 atoms): 27 to 55 s each on 16 vCPUs (AMD EPYC).", "search for the saddle point, with the learned potential OrbMol-v2 (22 atoms): 583 s on 4 vCPUs (AMD EPYC).", "PBE0-D3(BJ) saddle search and vibrations, in the DFT code (22 atoms): 831 s on 16 vCPUs (AMD EPYC).", "single points in four functionals, with PBE0's charges and bond orders, in the DFT code (22 atoms): 148 s on 16 vCPUs (AMD EPYC)."]}